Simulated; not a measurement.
{"formula": "Sr6CaMg5", "space_group": "Cmmm", "property": "orbital make-up of the electronic states", "method": {"name": "r²SCAN, with Löwdin's projections of the states", "program": "our DFT code", "known_error": "In our tests on 61 crystals, our DFT code and VASP agreed within 0.05 eV on a centre and 1 point on a share nine times in ten, but another choice of orbitals often changes a share by 10 to 60% of itself, and typically moves a centre by 0.1 eV, or by 0.3 for an early metal's d and 0.7 for a metal's p."}, "notes": ["Our DFT code projects the states on free atoms' orbitals, made orthogonal by Löwdin's method, and our own script averages over energy, so counts and shares are approximate.", "Densities of states are of both spins, and are converged to about 5%, except beside narrow peaks and in dips. Those at the Fermi level are averaged over about 0.1 eV, so beside a steep edge they take in its tail.", "The rest of the states lies in shells that aren't named, such as most elements' outer s, or in no orbital, as between the atoms. Most metals' empty p shells aren't projected on, so their neighbours' counts and shares take in part of that weight.", "The empty d shells of Sr and Ca are projected on for the shares, and not for the counts.", "The d shells of Sr and Ca are wide enough to take in part of the neighbours' states, so their weight at the Fermi level can be too high."], "values": {"states_at_the_fermi_level_per_eV_per_atom": 1.03, "mean_states_per_eV_per_atom_in_ranges_from_the_fermi_level": {"−1.5 to 0 eV": 0.66, "−0.3 to 0 eV": 1.0, "0 to 0.3 eV": 0.86, "0 to 1.5 eV": 0.9}, "shares_at_the_fermi_level_percent": {"Sr 4d": 57, "Ca 3d": 6, "the rest": 37}, "states_at_the_fermi_level_per_eV_per_atom_of_its_element": {"Sr 4d": 1.18, "Ca 3d": 0.73}}, "structure": {"cell": {"a": 6.004, "b": 18, "c": 8.631}, "sites": [["Sr", "4k", 0, 0, 0.2675], ["Sr", "8n", 0, 0.3271, 0.2566], ["Ca", "2b", 0.5, 0, 0], ["Mg", "2c", 0.5, 0, 0.5], ["Mg", "4i", 0, 0.1568, 0], ["Mg", "4j", 0, 0.1657, 0.5]], "relaxed_in": "r²SCAN", "starting_structure": "a calculated one from the Alexandria database"}, "ground_state": {"method": "r²SCAN", "program": "our DFT code", "energy_above_hull_meV_per_atom": 57, "magnetic_order": "none"}, "notes_on_the_results": {"notes": ["This analysis names no shell of its elements.", "Within 1.5 eV of the Fermi level the density of states, per eV and atom and averaged over about 0.1 eV, is highest (1.07) at +1.35 eV. Within 1.5 eV of the Fermi level it is lowest (0.38) at −1.45 eV."]}, "run_times": {"this_property": ["Our DFT code, r²SCAN single point with density of states (12 atoms, 144 k-points, 1,152-point k-mesh for the density of states): 55 s on 16 vCPUs (AMD EPYC)."]}}